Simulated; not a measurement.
{"film": "amorphous InGaZnO₄ of low density (4.75 g/cm³)", "defect": "an oxygen vacancy", "method": "Plane-wave PAW DFT in VASP 6.6.1, with the potentials In_d, Ga_d_GW, Zn, O and H, at 450 eV, in a periodic amorphous cell of about 72 metal atoms, made self-consistent at the one k-point (¼, ¼, ¼). Each run begins with a rough one in PBEsol, which in a charged cell gives a BRMIX warning, as it starts from neutral atoms. Every run is a single point at a structure that r²SCAN relaxed in our DFT code, in a cell that a learned potential had quenched. A defect's structure is a minimum from a search about one site. It needn't be the lowest there, nor its charge the stable one. The cell has one defect for about 100 O, and a uniform background cancels any charge. Its O are matched to the perfect film's by the least movement, which also names any vacant site, and a distance from the defect is from the nearest of that site and its H. The O K edge is the absorption of X-rays by one O's 1s electron, in the dipole approximation, as the mean of three polarisations. The cell is made self-consistent, without spin, with a whole 1s electron or half of one taken from that O and from the cell, in the meta-GGA r²SCAN or LAK. With that density held, the empty levels are found at four special k-points. A line's energy is its level, plus the cost in total energy of the whole hole in the same functional, plus one constant for each method, which puts crystalline ZnO's highest peak at 537.6 eV, the median of seven published spectra, which span 1.1 eV. Lines are Gaussians, 1 eV wide at half height, and there are no vibrations or excitations of a second electron. Everything is for 528 to 548 eV. The edge is where the cross-section first reaches 0.25 Mb, the mean energy is weighted by it, and a peak is a maximum that stands out by 3% of the highest. An initial-state shift is the depth of r²SCAN's 1s level with no hole, less the mean in the perfect cell. For that, the levels of the half of the atoms that lie furthest from the defect are aligned with the perfect cell's. The O is the hydroxyl's, or at a vacancy the one within 4 Å whose level the vacancy changes most, up or down. It's compared with the O at the same site of the perfect film. A film's spectrum would be the mean over all its O. The initial-state shifts aren't corrected for the charged defect's periodic images or background. In, Ga and Zn count as bonded to O within 2.65, 2.35 and 2.5 Å, and to H within 2.45, 2.2 and 2.25, and H to O within 1.3.", "film's_making": "The film is modelled by 8 cubic, periodic and stoichiometric cells of 168 atoms, with no surface and no hydrogen of their own. A learned potential cooled each from a melt, at 10 K/ps from 1,900 to 700 K, in a swollen box that it then released, which left it less dense, with wider voids. r²SCAN relaxed the cells to zero pressure, though a cube keeps a shear stress of about 1 GPa, and aged them: it put a vacancy (neutral, and +2) or a proton at each O, or a hydride beside each metal atom, relaxed, undid that and relaxed again, and kept any form that was over 0.04 eV lower with no O–O or metal–metal bond. A wider search can still find lower ones. A sputtered or ALD film isn't made so, and its structure may differ.", "known_errors": "At three sites in r²SCAN with a whole hole, a 3×3×3 mesh in place of the four k-points changed the cross-section by 1% on average, and moved the edge and peaks by at most 0.1 eV, though a faint peak can come or go. No larger cell was tried, and no second code has repeated a spectrum.", "lab_check": "Six measured peaks of crystalline β-Ga₂O₃, In₂O₃ and Mg(OH)₂ were compared with our nearest ones. On the scale that we had fixed beforehand, from the highest peaks of ZnO and MgO, r²SCAN's with a whole hole were 1.0 eV off on average, or 30% of the peaks' spacing, which misses our bar of 15%. That matched different peaks of MgO, so after seeing the spectra we set the scale here on ZnO alone. On it the miss is 0.5 eV (15%) with a whole hole in either functional, which is no fresh test. Half a hole does as well on the oxides, but gives no separate first peak in the hydroxide. The heights weren't checked, and we found no measured spectrum of a film like these or of a defect.", "series": "O K edges: oxygen vacancies in amorphous InGaZnO₄ of low density (4.75 g/cm³)", "cell": {"name": "cell 4, site 78", "atoms_with_no_defect": "In24 Ga24 Zn24 O96", "side_Å": 13.71, "film's_density_g/cm³": 4.75}, "charge": "+2", "metals_about_the_vacant_site_in_the_perfect_film": "InGaZn", "atoms_within_4_Å_of_the_defect_or_described_below,_by_their_numbers_in_this_cell,_xyz_in_Å": "the vacant site: 0.00 0.00 0.00; O 85: -0.21 -1.08 1.42; Zn 59: 1.15 0.50 1.48; In 6: -2.05 -0.57 0.45; O 77: 2.17 0.07 -0.19; Ga 33: 1.80 -1.50 -1.00; O 135: 0.06 2.08 1.61; O 121: -2.07 -0.97 -1.57; O 116: -2.61 1.16 1.37; Ga 29: 0.20 -2.88 1.38; O 143: 1.42 -2.93 -0.01; Ga 36: 2.69 1.42 -1.36; Ga 38: -1.59 2.80 1.27; O 139: 1.75 2.88 -0.90; O 80: 1.61 -1.50 -2.75; O 153: 2.47 1.67 2.50; O 156: -1.34 3.69 -0.32", "O": "atom 77", "is": "the most changed O within 4 Å", "neighbours_(and_how_many_O_each_metal_has)": "Ga at 1.80 Å (3 O), Ga at 1.86 Å (4 O), Zn at 2.01 Å (4 O)", "from_the_defect_Å": 2.18, "in_the_perfect_film": "Ga at 1.81 Å (4 O), Ga at 1.89 Å (4 O), Zn at 2.04 Å (4 O)", "moved_from_there_Å": 0.47, "initial-state_shift_in_r²SCAN_eV": 0.87, "of_which_the_change_from_the_perfect_film_eV": 1.22, "absorption_in_the_perfect_film": {"cross-section_in_Mb_at_every_0.5_eV_from_528_eV": {"r²SCAN, whole hole": "0.00 0.00 0.00 0.00 0.00 0.02 0.07 0.16 0.25 0.33 0.48 0.73 1.14 1.36 1.16 0.88 0.82 0.82 0.75 0.64 0.60 0.59 0.62 0.59 0.53 0.51 0.49 0.45 0.43 0.42 0.42 0.42 0.39 0.36 0.32 0.30 0.33 0.38 0.40 0.39 0.38", "r²SCAN, half a hole": "0.00 0.00 0.00 0.00 0.01 0.04 0.07 0.13 0.19 0.28 0.37 0.55 0.88 1.18 1.16 0.99 0.99 1.10 1.05 0.89 0.84 0.82 0.80 0.71 0.69 0.70 0.65 0.59 0.54 0.52 0.53 0.52 0.50 0.45 0.38 0.38 0.42 0.44 0.43 0.41 0.42", "LAK, whole hole": "0.00 0.00 0.00 0.00 0.01 0.03 0.09 0.17 0.24 0.36 0.54 0.84 1.15 1.17 0.99 0.85 0.84 0.83 0.73 0.61 0.57 0.57 0.59 0.53 0.50 0.51 0.47 0.44 0.42 0.40 0.40 0.40 0.38 0.35 0.31 0.31 0.35 0.38 0.38 0.37 0.37"}, "peaks_in_eV_(and_Mb)": {"r²SCAN, whole hole": "534.5 (1.36)", "r²SCAN, half a hole": "534.7 (1.21), 536.6 (1.11)", "LAK, whole hole": "534.2 (1.20)"}, "edge_eV": {"r²SCAN, whole hole": 532.03, "r²SCAN, half a hole": 532.35, "LAK, whole hole": 532.05}, "mean_energy_eV": {"r²SCAN, whole hole": 538.53, "r²SCAN, half a hole": 538.96, "LAK, whole hole": 538.49}}, "absorption_with_the_defect": {"cross-section_in_Mb_at_every_0.5_eV_from_528_eV": {"r²SCAN, whole hole": "0.00 0.00 0.00 0.00 0.00 0.00 0.01 0.06 0.18 0.33 0.52 0.85 1.17 1.23 1.03 0.84 0.65 0.59 0.72 0.89 0.91 0.75 0.65 0.69 0.68 0.60 0.53 0.46 0.38 0.33 0.32 0.32 0.29 0.29 0.28 0.29 0.34 0.37 0.37 0.39 0.40", "r²SCAN, half a hole": "0.00 0.00 0.00 0.00 0.00 0.00 0.01 0.04 0.12 0.25 0.46 0.67 0.92 1.13 1.09 0.97 0.81 0.75 0.82 0.95 1.05 0.95 0.89 0.94 0.92 0.86 0.79 0.63 0.48 0.44 0.43 0.40 0.37 0.34 0.33 0.37 0.40 0.41 0.42 0.43 0.44", "LAK, whole hole": "0.00 0.00 0.00 0.00 0.00 0.00 0.02 0.10 0.23 0.39 0.68 1.04 1.12 0.97 0.82 0.72 0.61 0.65 0.82 0.93 0.84 0.68 0.62 0.64 0.62 0.55 0.50 0.44 0.36 0.31 0.32 0.31 0.30 0.29 0.28 0.31 0.34 0.35 0.37 0.38 0.39"}, "peaks_in_eV_(and_Mb)": {"r²SCAN, whole hole": "534.3 (1.24), 537.8 (0.93), 539.7 (0.70)", "r²SCAN, half a hole": "534.6 (1.14), 538.0 (1.05), 539.6 (0.95)", "LAK, whole hole": "533.8 (1.13), 537.5 (0.93)"}, "edge_eV": {"r²SCAN, whole hole": 532.23, "r²SCAN, half a hole": 532.5, "LAK, whole hole": 532.09}, "mean_energy_eV": {"r²SCAN, whole hole": 538.54, "r²SCAN, half a hole": 538.99, "LAK, whole hole": 538.46}}, "change_from_the_perfect_film_eV": {"edge": {"r²SCAN, whole hole": 0.2, "r²SCAN, half a hole": 0.15, "LAK, whole hole": 0.04}, "mean energy": {"r²SCAN, whole hole": 0.01, "r²SCAN, half a hole": 0.03, "LAK, whole hole": -0.03}}, "run_times": ["r²SCAN ground state, with core levels and field gradients, in VASP, 2 runs (167 to 168 atoms): 566 to 971 s each on 16 vCPUs (AMD EPYC, Intel Xeon).", "r²SCAN single point with a core hole, and its absorption at that density, in VASP, 2 runs (167 to 168 atoms): 2,566 to 3,502 s each on 16 vCPUs (AMD EPYC, Intel Xeon).", "r²SCAN single point with half a core hole, and its absorption at that density, in VASP, 2 runs (167 to 168 atoms): 1,773 to 1,989 s each on 16 vCPUs (Intel Xeon).", "LAK single point with a core hole, and its absorption at that density, in VASP, 2 runs (167 to 168 atoms): 2,223 to 2,790 s each on 16 vCPUs (AMD EPYC, Intel Xeon).", "LAK ground state, with core levels and field gradients, in VASP, 2 runs (167 to 168 atoms): 1,151 to 1,324 s each on 16 vCPUs (AMD EPYC)."]}